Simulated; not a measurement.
{"formula": "In2AlAs3", "space_group": "I-4m2", "property": "doping limits", "method": {"name": "r²SCAN+rVV10 supercells of the charged native defects, at one k-point, corrected for their size, and set against HSE06's band edges", "program": "VASP 6.6.1, with our DFT code for the band edges and the permittivity, and pydefect 0.10.1 for the correction", "known_error": "Where two crystals' limits differed by 0.75 eV or more, the one with the lower value had reached the higher measured carrier density in 26 of 26 p-type pairs, mostly against three oxides, and 36 of 47 n-type ones, and in wide gaps the limits can be too hopeful by 0.7 eV or more."}, "notes": ["The limits are from vacancies of In, Al and As; interstitial In, Al and As; the antisites As on Al, As on In, Al on As, In on As and In on Al. Net charges are in brackets, with any spin. With its electrons paired, each is taken at its usual charges, or, if it has none, at growing charges of both signs, up to one that is too great for it, and beyond 4 only as far as its ions' full charges lead. Unpaired electrons are tried where one of those states has a level for them. A listed state needn't be the defect's stable one anywhere in the gap, and at a high charge may include carriers that the host traps beside it. The supercell has 54 atoms, and its images lie 12.6 Å apart. There, at one mean-value k-point, away from Γ, VASP relaxed 57 defect structures with PBEsol, and then, with r²SCAN+rVV10, each defect's best at each charge that it held. A relaxation stops, often at its first step in the second functional, once it is predicted to gain under 4 meV more in the first or 8 meV in the second, and that gain is counted. One that runs out of steps may have up to 50 meV left. The size correction (after Kumagai and Oba) uses a static permittivity of 12.9 to 13.2 by axis.", "A limit is the Fermi level at which the first of these native defects costs nothing, and says nothing of whether a dopant dissolves or is shallow."], "caution": "The crystal's structure or ground state is in some doubt; see the notes after the results.", "structure": {"cell": {"a": 4.196, "c": 17.837}, "sites": [["In", "4e", 0, 0, 0.3374], ["Al", "2a", 0, 0, 0], ["As", "2c", 0, 0.5, 0.25], ["As", "4f", 0, 0.5, 0.5742]], "relaxed_in": "r²SCAN+rVV10", "starting_structure": "a calculated one, made by putting other elements into a structure from the Materials Project or the Crystallography Open Database and relaxing it with the learned potential PET-OMat"}, "values": {"host_band_gap_eV": 1.12, "p_type_limit_above_valence_band_eV": -0.5, "n_type_limit_below_conduction_band_eV": -0.67, "growth_for_these_limits": "the best for each doping"}, "ground_state": {"method": "r²SCAN+rVV10", "program": "our DFT code", "energy_above_hull_meV_per_atom": 13, "magnetic_order": "none"}, "notes_on_the_results": {"notes": ["Aligned by the mean electrostatic potential, HSE06's valence-band top lies 0.17 eV below r²SCAN+rVV10's, and its conduction-band bottom 0.12 eV above r²SCAN+rVV10's, whose gap is 0.83 eV with the supercell's settings. The chemical potentials are bounded by the crystal's competing phases, calculated in our DFT code with r²SCAN+rVV10 at 0 K. Any lower form of its own formula is ignored. These energies put the crystal 13 meV per atom above its competing phases of other formulas, which is within the functional's error, so it is taken as level with them, which narrows the chemical potentials' range or fixes them.", "p-type limit: −0.50 eV, counted from the valence-band top into the gap, and so inside the band. Only with the Fermi level there would interstitial Al (3+) and As on Al (2+) cost nothing. This is with chemical potentials, counted from the elements at 0 K, of −0.52 eV for In, −1.02 eV for Al and −0.20 eV for As, in equilibrium with solid InAs from the Materials Project and solid InAlAs₂ from Alexandria. The limit depends on how stable solid InAlAs₂ really is, for which only a predicted structure was used.", "In that growth, with the Fermi level at the valence-band top, the formation energies, in the order in which the donors would pin it, are 1.49 eV for interstitial Al (3+), 0.99 eV for As on Al (2+), 1.00 eV for As on In (2+), 2.09 eV for interstitial In (3+), 2.60 eV for interstitial As (3+), 1.96 eV for interstitial Al (2+, spin 1/2), 1.09 eV for As on Al (+, spin 1/2), 2.21 eV for interstitial In (2+, spin 1/2), 1.11 eV for As on In (+, spin 1/2), 2.46 eV for interstitial As (2+, spin 1/2), 1.97 eV for the As vacancy (+), 2.56 eV for interstitial As (+) and 2.69 eV for interstitial In (+). Where a defect costs more at a greater charge, by these energies it never takes that charge with the Fermi level in the gap. Interstitial Al (3+) has 4 As at 2.47 Å.", "n-type limit: −0.67 eV, counted from the conduction-band bottom into the gap, and so inside the band. Only with the Fermi level there would the Al vacancy (3−) cost nothing. This is with chemical potentials, counted from the elements at 0 K, of 0.00 eV for In, −0.50 eV for Al and −0.72 eV for As, in equilibrium with elemental In, solid InAs from the Materials Project and solid InAlAs₂ from Alexandria. The limit depends on how stable solid InAlAs₂ really is, for which only a predicted structure was used.", "In that growth, with the Fermi level at the conduction-band bottom, the formation energies, in the order in which the acceptors would pin it, are 2.01 eV for the Al vacancy (3−), 2.17 eV for the In vacancy (3−), 2.23 eV for the As vacancy (3−), 3.28 eV for the As vacancy (4−, spin 1/2), 1.79 eV for the As vacancy (2−, spin 1/2), 1.90 eV for In on As (2−), 2.11 eV for Al on As (2−), 2.36 eV for the Al vacancy (2−, spin 1/2), 2.54 eV for the In vacancy (2−, spin 1/2), 1.39 eV for the As vacancy (−), 4.74 eV for interstitial As (3−), 1.64 eV for In on As (−, spin 1/2), 2.10 eV for Al on As (−, spin 1/2), 4.25 eV for interstitial As (2−, spin 1/2) and 3.61 eV for interstitial As (−). Where a defect costs more at a greater charge, by these energies it never takes that charge with the Fermi level in the gap. Around the Al vacancy (3−), its 4 nearest As (at first 2.48 Å away) move by 0.1 to 0.4 Å inwards.", "The As vacancy (3+) and the As vacancy (2+) are left out, since each doesn't hold that charge here, and takes electrons from the valence band or from distant atoms. In on Al (2−) and In on Al (−) are left out, since each doesn't hold that charge here, and gives electrons to the conduction band or to distant atoms. Whether a defect holds a charge was tested only in PBEsol or r²SCAN, so a state that is left out might be held with the Fermi level between r²SCAN's band edge and HSE06's. Both limits lie beyond r²SCAN's own band edges, so such a state could pin the Fermi level sooner. A hole or an electron in a wide orbital that is made of a band's own states is taken to move with that band's edge from r²SCAN to HSE06. The formation energies above include that change, which is 0.17 eV for the Al vacancy (2−, spin 1/2) and 0.17 eV for the In vacancy (2−, spin 1/2).", "The remaining notes are on the crystal's structure and ground state.", "At its size, the gap in r²SCAN+rVV10 is typically 20 to 40% too narrow, by our tests, and can be under half the real one."]}, "run_times": {"this_property": ["Our DFT code, r²SCAN single point, 2 runs (6 atoms): 9 s (243 k-points) and 10 s (64 k-points) on 4 vCPUs (AMD EPYC).", "Our DFT code, r²SCAN single point with band energies, 2 runs (6 atoms, 144 k-points): 7 s (bands at 3 k-points) and 16 s (bands at 87 k-points) on 4 vCPUs (AMD EPYC).", "Our DFT code, HSE06 single point (6 atoms, 147 k-points): 22 s on 16 vCPUs (AMD EPYC 9R45).", "Our DFT code, r²SCAN single point with band energies (6 atoms, 147 k-points, bands at 4 k-points): 6 s on 4 vCPUs (AMD EPYC 9R45).", "Our DFT code, r²SCAN DFPT Γ-point phonons, permittivity and Born charges with their ground state (6 atoms, 144 k-points, 576-point k-mesh for the density and further k-points of its own for the field's response): 3.1 min on 4 vCPUs (Intel Xeon 6975P-C).", "pydefect, finite-size charge corrections, 85 runs: 2 to 5 s each on 4 vCPUs (AMD EPYC), summing to 4.6 min.", "Its runs, timed or not, include those on the perfect crystal, and any on an element, but not those behind its hull of competing phases."]}}